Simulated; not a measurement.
{"formula": "Ta3Ge", "space_group": "I-4", "property": "lattice thermal conductivity", "of": {"temperature_K": 300}, "method": {"name": "the phonons' Boltzmann equation with three-phonon, four-phonon and isotope scattering but none by electrons, and wave-like tunnelling between branches, on forces from r²SCAN", "program": "The DFT code, phono3py 4.13 and FourPhonon 1.3, with our own scripts for the force constants", "known_error": "In our test on six metals, against the lattice's part in published calculations that have the electrons' scattering, three came within 15% and three were about 2 to 4 times too high, and four carbides and nitrides that we checked for their high values were 4 to 9 times too high."}, "notes": ["The conductivity is a mean over directions, for the perfect lattice as it is at 0 K, whether or not that survives to this temperature.", "The force constants were fitted to the forces in 86 randomly displaced supercells, without the long-range forces of Born charges, which need a gap.", "In r²SCAN the crystal has no gap, or one of under 0.1 eV. Heat that electrons carry, which is most of a good metal's, is left out, and so is their scattering of phonons. In our test, InAs, InSb and black phosphorus, whose calculated gaps are under 0.1 eV, came within 13% of their measured conductivities. Cu, TiC and θ-TaN came within 15% of the lattice's part in published calculations that have that scattering, but W was 4 times as high. Al was about 2 to 3.5 times as high as published even without it. TiN, HfN, TaC and NbC, which were checked for their high values, were 4 to 9 times as high as published lattice parts.", "The strongest bonds set the cubic forces' share, which says little of a loosely held atom.", "The carriers' medians are weighted by the heat that each mode carries, and that of the free path needn't be the product of the other two. These medians follow whichever modes still carry the heat, so more scattering can raise them.", "Branches are counted from the lowest at each wavevector.", "The phonons' mesh has 450 wavevectors, and a listed mode's share of the heat is that of all its equivalent wavevectors together. The modes nearest Γ also stand for the longer waves that the mesh misses, so their shares, and those of the lowest frequencies, depend on the mesh.", "Tunnelling between branches is in the conductivity, and is left out of the shares of the heat and of the medians.", "The grains' walls are taken to scatter every phonon. The values by axis within one grain have the bulk crystal's tunnelling.", "An element's sites are numbered in the order in which the structure lists them.", "The heat capacity and the diffusivity too are the vibrations' alone.", "The supercells' electrons are smeared by 0.2 eV, which weakens any anomaly that comes from the Fermi surface.", "Wavevectors q are in the reciprocal axes of the conventional cell.", "The values leave out spin–orbit coupling.", "The remaining notes are on the crystal's structure and ground state.", "A real form can lie above another if it is made at high pressure or temperature. DFT can also misrank two forms, as r²SCAN puts rutile above anatase, and hcp Co above bcc."], "caution": "Some of these results are doubtful; see the notes after them.", "values": {"conductivity_W_per_m_K": 5.6, "conductivity_by_axis_W_per_m_K": {"a": 4.5, "b": 4.5, "c": 7.7}, "isotopically_pure_conductivity_W_per_m_K": 5.6, "conductivity_in_100_nm_grains_W_per_m_K": 3.2, "conductivity_by_axis_within_one_100_nm_grain_W_per_m_K": {"a": 2.5, "b": 2.5, "c": 4.8}, "frequency_below_which_heat_is_carried_in_100_nm_grains_cm-1": {"50%": 59, "90%": 110}, "percent_of_heat_by_the_lowest_three_branches_in_100_nm_grains": 61, "lattice_thermal_diffusivity_mm2_per_s": 2.5, "isochoric_heat_capacity_MJ_per_m3_K": 2.28, "heat_carriers": {"median_free_path_nm": 60, "median_speed_km_per_s": 2.2, "median_lifetime_ps": 23, "percent_of_heat_capacity_that_carries_half_the_heat": 0.68}, "frequency_below_which_heat_is_carried_cm-1": {"50%": 43, "90%": 95}, "percent_of_heat_by_frequency_cm-1": {"0 to 20": 11, "20 to 40": 33, "40 to 60": 25, "60 to 80": 15, "80 to 100": 8, "100 to 120": 5, "over 120": 4}, "percent_of_heat_by_branch": {"1": 23, "2": 27, "3": 25, "4": 5, "5": 2, "6": 2, "7 to 48": 16}, "modes_that_carry_the_most_heat": [{"branch": 3, "at": "q = (1/5, 0, 0)", "equivalent_wavevectors": 4, "frequency_cm-1": 29, "speed_km_per_s": 4.4, "lifetime_ps": 88, "percent_of_heat": 7.1}, {"branch": 3, "at": "q = (1/5, 0, 1/9)", "equivalent_wavevectors": 8, "frequency_cm-1": 43, "speed_km_per_s": 4.2, "lifetime_ps": 39, "percent_of_heat": 5.4}, {"branch": 3, "at": "q = (0, 0, 1/9)", "equivalent_wavevectors": 2, "frequency_cm-1": 35, "speed_km_per_s": 4.8, "lifetime_ps": 73, "percent_of_heat": 4.1}, {"branch": 2, "at": "q = (1/5, 0, 1/9)", "equivalent_wavevectors": 8, "frequency_cm-1": 25, "speed_km_per_s": 2.7, "lifetime_ps": 64, "percent_of_heat": 3.6}, {"branch": 2, "at": "q = (1/5, 0, 0)", "equivalent_wavevectors": 4, "frequency_cm-1": 18, "speed_km_per_s": 2.8, "lifetime_ps": 99, "percent_of_heat": 3.3}, {"branch": 1, "at": "q = (1/5, 0, 1/9)", "equivalent_wavevectors": 8, "frequency_cm-1": 23, "speed_km_per_s": 2.6, "lifetime_ps": 55, "percent_of_heat": 2.9}, {"branch": 1, "at": "q = (1/5, 0, 0)", "equivalent_wavevectors": 4, "frequency_cm-1": 14, "speed_km_per_s": 2.1, "lifetime_ps": 140, "percent_of_heat": 2.6}, {"branch": 3, "at": "q = (1/5, 1/5, 0)", "equivalent_wavevectors": 4, "frequency_cm-1": 44, "speed_km_per_s": 4.5, "lifetime_ps": 35, "percent_of_heat": 2.5}], "heat_capacity_weighted_anharmonic_linewidth_percent_of_frequency": 0.7, "cubic_forces_at_classical_thermal_displacements_percent_of_harmonic": 12, "four_phonon_percent_of_heat_carrying_phonons_scattering": 4, "tunnelling_percent_of_conductivity": 2}, "structure": {"cell": {"a": 10.354, "c": 5.157}, "sites": [["Ta", "8g", 0.0152, 0.1441, 0.2404], ["Ta", "8g", 0.084, 0.5986, 0.0205], ["Ta", "8g", 0.1893, 0.7151, 0.4903], ["Ge", "8g", 0.0271, 0.2093, 0.7366]], "relaxed_in": "r²SCAN", "starting_structure": "a calculated one from the Materials Project"}, "ground_state": {"method": "r²SCAN", "program": "dft", "energy_above_hull_meV_per_atom": 19, "magnetic_order": "none"}, "notes_on_the_results": {"notes": ["Its phonons live so long that scattering by electrons, which is left out, may well dominate. So the conductivity may be several times too high, and fall too fast with temperature.", "The conductivity would be 4% higher without four-phonon scattering, and 1% lower in the relaxation-time approximation.", "Our own correction for the longest sound waves, which phono3py's mesh samples poorly, gives 15% of the conductivity.", "Tunnelling isn't calculated again for the mean values without four-phonon scattering, with one isotope of each element and in grains, but is held at 0.13 W/(m K).", "By the fitted force constants, the lowest optical mode at Γ is 52 cm⁻¹, moving the atoms mostly perpendicular to c, with 85% of its kinetic energy on Ta (54% on Ta1 and 30% on Ta3) and 15% on Ge; and the lowest mode of the waves that double the cell, at q = (1/2, 1/2, 0), is 36 cm⁻¹, with 87% of its kinetic energy on Ta (36% on Ta1 and 31% on Ta2) and 13% on Ge. Under 40 cm⁻¹ the fit can be off by tens of cm⁻¹, and can hide a weak instability.", "A separate calculation of its harmonic spectrum, by frozen waves, found no imaginary mode at its own wavevectors.", "The remaining notes are on the crystal's structure and ground state.", "The crystal lies 19 meV per atom above another structure of this formula, one from the Materials Project in space group P4_2/n."]}, "run_times": {"this_property": ["Drawing of randomly displaced supercells: 2 s on 4 vCPUs (AMD EPYC).", "r²SCAN single point, 90 runs: from 38 s (48 atoms, 3×3×3 k-mesh) to 2.7 min (80 atoms, 36 k-points) on 16 vCPUs (AMD EPYC), summing to 2.1 h.", "phono3py and FourPhonon, phonon Boltzmann transport with three-phonon scattering and randomly sampled four-phonon processes, after a fit of force constants to given forces (16 atoms, 450 three-phonon q-points): 4.5 min on 16 vCPUs (Intel Xeon).", "Together these used 35 vCPU-hours."]}}